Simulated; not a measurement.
{"material": "Al3Ta", "structure_type": "D022", "space_group": "I4/mmm (139)", "method": "Plane-wave PAW DFT, on a perfect, fully ordered crystal. r²SCAN, PBEsol and RPBE each relaxed it at 0 K within its space group, and searched its primitive cell for a lower electronic or magnetic state. Each keeps its own lattice. The main method is r²SCAN, whose lattice and moments any further method takes, with no such search. Spin–orbit coupling is left out unless it's named. The linearised Boltzmann equation was solved with harmonic phonons and their couplings from density-functional perturbation theory. It leaves out thermal expansion, anharmonicity, defects, and scattering by other electrons or by spins. A mean resistivity is that of the mean conductivity. A mean free path is the Fermi surface's ρλ over the resistivity, unless it's weighted by the current.", "lab_check": "This method missed its lab check. At room temperature the main method differed from the measured phonon-limited resistivities of 10 compounds by a factor of 1.6 on average (7 too low). Studies of one compound can differ by 70%. It differed from 16 less certain values, most of which include defects' resistance, by a factor of 1.9 on average (15 too low).", "conventional_cell_by_method": {"r²SCAN": {"a_A": 3.8353, "c_A": 8.5044}, "PBEsol": {"a_A": 3.8278, "c_A": 8.5004}, "RPBE": {"a_A": 3.8829, "c_A": 8.6138}}, "primitive_cell_in_r²SCAN": {"vectors_A": [[-1.9176, 1.9176, 4.2522], [1.9176, -1.9176, 4.2522], [1.9176, 1.9176, -4.2522]], "fractional_sites": [["Ta", 0.0, 0.0, 0.0], ["Al", 0.5, 0.5, 0.0], ["Al", 0.25, 0.75, 0.5], ["Al", 0.75, 0.25, 0.5]]}, "by_method": {"r²SCAN": {"resistivity_uohm_cm": {"295 K": {"along a": 23.1, "along c": 25.0, "mean": 23.7}, "373 K": {"along a": 29.0, "along c": 29.7, "mean": 29.3}, "673 K": {"along a": 49.8, "along c": 43.4, "mean": 47.5}}, "at_295_K": {"mean_free_path_nm": {"along a": 28.3, "along c": 19.3}, "current_weighted_mean_free_path_nm": {"along a": 37.3, "along c": 28.5}}, "on_the_0_K_Fermi_surface": {"electron_phonon_coupling": 0.12, "transport_coupling": {"along a": 0.113, "along c": 0.138}, "log_mean_phonon_meV": 28.0, "squared_plasma_energy_eV2": {"along a": 3.63, "along c": 3.89}}}, "PBEsol": {"resistivity_uohm_cm": {"295 K": {"along a": 23.4, "along c": 23.1, "mean": 23.3}, "373 K": {"along a": 29.7, "along c": 27.8, "mean": 29.0}, "673 K": {"along a": 52.2, "along c": 42.9, "mean": 48.7}}, "at_295_K": {"mean_free_path_nm": {"along a": 25.9, "along c": 18.7}, "current_weighted_mean_free_path_nm": {"along a": 33.6, "along c": 26.3}}, "on_the_0_K_Fermi_surface": {"electron_phonon_coupling": 0.126, "transport_coupling": {"along a": 0.123, "along c": 0.15}, "log_mean_phonon_meV": 26.5, "squared_plasma_energy_eV2": {"along a": 3.79, "along c": 4.37}}}, "RPBE": {"resistivity_uohm_cm": {"295 K": {"along a": 26.5, "along c": 26.3, "mean": 26.4}, "373 K": {"along a": 33.3, "along c": 31.7, "mean": 32.7}, "673 K": {"along a": 58.3, "along c": 49.5, "mean": 55.0}}, "at_295_K": {"mean_free_path_nm": {"along a": 23.1, "along c": 16.4}, "current_weighted_mean_free_path_nm": {"along a": 30.1, "along c": 22.9}}, "on_the_0_K_Fermi_surface": {"electron_phonon_coupling": 0.155, "transport_coupling": {"along a": 0.156, "along c": 0.194}, "log_mean_phonon_meV": 24.7, "squared_plasma_energy_eV2": {"along a": 3.65, "along c": 4.25}}}, "r²SCAN with spin–orbit coupling": {"resistivity_uohm_cm": {"295 K": {"along a": 28.5, "along c": 43.4, "mean": 32.2}, "373 K": {"along a": 36.2, "along c": 49.3, "mean": 39.7}, "673 K": {"along a": 61.2, "along c": 63.1, "mean": 61.8}}, "at_295_K": {"mean_free_path_nm": {"along a": 27.4, "along c": 16.7}, "current_weighted_mean_free_path_nm": {"along a": 38.3, "along c": 24.6}}, "on_the_0_K_Fermi_surface": {"electron_phonon_coupling": 0.159, "transport_coupling": {"along a": 0.134, "along c": 0.194}, "log_mean_phonon_meV": 27.8, "squared_plasma_energy_eV2": {"along a": 2.39, "along c": 1.79}}}}, "mean_resistivity_at_295_K": {"range_across_methods_as_percent_of_their_mean": 34.0, "over_copper's_in_the_same_functional": {"r²SCAN": 14.3, "PBEsol": 14.4, "RPBE": 14.2, "r²SCAN with spin–orbit coupling": 19.4}}, "convergence_in_r²SCAN_at_295_K": {"meshes": {"electrons": [20, 20, 20], "phonons": [4, 4, 4], "scattering": [16, 16, 16]}, "compared_with": {"electrons": [30, 30, 30], "phonons": [6, 6, 6], "scattering": [24, 24, 24]}, "largest_change_of_the_resistivity_along_an_axis_percent": 0.1}, "run_times": ["r²SCAN relaxation of the crystal, with a search for lower electronic states, in the DFT code (4 atoms): 197 s on 16 vCPUs (AMD EPYC).", "PBEsol relaxation of the crystal, with a search for lower electronic states, in the DFT code (4 atoms): 110 s on 32 vCPUs (AMD EPYC).", "RPBE relaxation of the crystal, with a search for lower electronic states, in the DFT code (4 atoms): 129 s on 32 vCPUs (AMD EPYC).", "r²SCAN phonons and phonon-limited resistivity, in the DFT code, 3 runs (4 atoms): 1,042 to 5,183 s each on 32 vCPUs (AMD EPYC).", "PBEsol phonons and phonon-limited resistivity, in the DFT code, 2 runs (4 atoms): 649 to 1,170 s each on 32 vCPUs (AMD EPYC).", "RPBE phonons and phonon-limited resistivity, in the DFT code, 2 runs (4 atoms): 687 to 1,092 s each on 32 vCPUs (AMD EPYC).", "r²SCAN with spin–orbit coupling phonons and phonon-limited resistivity, in the DFT code (4 atoms): 7,145 s on 32 vCPUs (AMD EPYC).", "r²SCAN with spin–orbit coupling phonons and phonon-limited resistivity, in the DFT code, in which at least one calculation stopped for want of memory: 9,287 s on 32 vCPUs (AMD EPYC).", "r²SCAN with spin–orbit coupling phonons and phonon-limited resistivity, in the DFT code (4 atoms): 407 s on one H200."]}